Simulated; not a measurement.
{"material": "rutile TiO₂ with 1 N for O and 1 interstitial H in 8 formula units, in the lowest arrangement found, stress-free", "wanted": "its permittivity, soft modes and gap, as a capacitor's dielectric", "series": ["rutile TiO₂ with 1 N for O in 8 formula units, made neutral, in the lowest arrangement found, stress-free: what makes it neutral changes", "rutile TiO₂ with n times 1 N for O and 1 interstitial H, in the lowest arrangement found, stress-free: the share changes"], "method": "Plane-wave PAW DFT in VASP 6.6.1 (a patched build, r10), at 0 K and without spin, in a neutral periodic cell, Ti₈HO₁₅N. It has a cutoff of 600 eV, mostly the GW potentials, a correction for Pulay stress, and 16 k-points, moved a quarter of a step off Γ. The learned potential PET-MAD relaxed all 10 distinct arrangements of the added and missing atoms. It then searched for distortions from 214 shaken starts, and PBEsol relaxed its lowest minimum. The arrangements had two searches, of which the second and longer favoured symmetric ones, and replaced the first only if PBEsol put it 3 meV per formula unit lower. Each functional relaxed the atoms and the lattice itself, and went on downhill wherever a vibration at Γ was unstable, alone or with a strain, whose stiffness was taken from the learned potential. So only distortions with this cell's period were tried. Force constants are by central differences: along all 72 directions in PBEsol, and along the soft and polar ones (14 in r²SCAN+rVV10 and 16 in the LDA) in the others, with PBEsol's between the rest. Optical permittivities and Born charges are by perturbation theory, which VASP doesn't have for meta-GGAs. So each permittivity that is labelled r²SCAN+rVV10 has that functional's structure and forces, but PBEsol's optical part and Born charges on that structure. For fields of 1 MV/cm, the atoms are relaxed at fixed strain under the field's forces on their zero-field Born charges, with the symmetry that the field leaves. Gaps are on a finer mesh through Γ. A hybrid's is for the r²SCAN+rVV10 structure, as PBEsol's gap there plus the hybrid's change from it on a coarse mesh. The dielectric-dependent hybrid is PBE0 with its share of exact exchange set to 1 over PBEsol's mean optical permittivity there.", "definitions": "Permittivities are relative and at fixed strain, for one domain with classical ions at 0 K, and have no part from moving walls, hopping defects or carriers. a, b and c are the conventional axes of the ideal rutile structure, as this cell deforms them. Where it shears them, values along a, b and c are along the three perpendicular directions that lie nearest to them. A mean is a third of the trace. A numerical range is for every force constant being 0.1 eV/Å² stiffer or softer, and a permittivity is given as over a value where a direction that carries a dipole is too flat to resolve. The permittivity between two fields is the change in electric displacement over the change in field, each applied to the relaxed cell. An axis's soft mode is the lowest transverse vibration that gives at least a tenth of the ions' permittivity along it, or else the one that gives most. Where several give about a tenth, a slight change in the forces can change which that is. A negative frequency is an imaginary one. A polar distortion is one that allows a polarisation which the ions on their ideal sites wouldn't, and may be only a dopant's off-centring. Shifts are from the nearest ideal sites, less the anions' mean shift. Their polarisation has no part from the electrons, and includes that of the atoms that move around a dopant or vacancy, which isn't ferroelectricity. Space groups hold within 0.012 Å, and coordinations are Hoppe's effective ones. A cell's framework is the bonds of the cations on Ti's sites, up to 1.3 times each one's mean length. The cell counts as its phase while it keeps most of the ideal framework's bonds, gains few others, and keeps roughly its shape, so it may be tilted, distorted, or rebuilt around a dopant.", "known_errors": ["Against measurements, where the first method is judged by marks that were set beforehand. In these checks alone, a cell with any polar distortion counts as having a 1/ε of 0, since none of the measured crystals is ferroelectric.", "1/ε of rutile, anatase, SnO₂ and GeO₂ at room temperature, in r²SCAN+rVV10, PBEsol and the LDA: 7 values are off by a mean 27%, 31% and 21%, or with signs −23%, −31% and −19% (mark 20%). That misses.", "1/ε of rutile, titanates and BaZrO₃ under 50 K, in r²SCAN+rVV10, PBEsol and the LDA: 6 values are off by a mean 32%, 49% and 31%, or with signs −27%, −49% and −2.7% (mark 20%). That misses.", "1/ε between undoped oxides or their axes, in r²SCAN+rVV10, PBEsol and the LDA: 20 changes are off by 23%, 24% and 26% of their mean size (mark 50%); the sign is right in 20, 20 and 20 of 20 (mark 80%). That passes. Scored again afterwards, with each polar cell's own permittivity: 20 changes are off by 24%, 26% and 26% of their mean size; the sign is right in 20, 19 and 20 of 20.", "1/ε with doping or alloying, in rutile, perovskites and MgO, where Al in rutile has only a sign, in r²SCAN+rVV10, PBEsol and the LDA: 7 changes are off by 132%, 122% and 136% of their mean size (mark 50%); the sign is right in 8, 5 and 7 of 10 (mark 80%). That misses. Scored again afterwards, with each polar cell's own permittivity: 7 changes are off by 62%, 72% and 63% of their mean size; the sign is right in 8, 6 and 7 of 10.", "SrTiO₃'s permittivity between ±1 MV/cm at room temperature, from a fit that is probably extrapolated, and which of two directions in rutile a field lowers more, in r²SCAN+rVV10, PBEsol and the LDA: 1 value is off by 39%, 54% and 17%, or with signs 39%, 54% and 17% (mark 30%); the sign is right in 1, 1 and 1 of 1 (mark 100%). That misses.", "Undoped oxides' soft modes at room temperature, in r²SCAN+rVV10, PBEsol and the LDA: 11 values are off by a mean 17%, 27% and 15%, or with signs −14%, −27% and −9% (mark 15%). That misses.", "Undoped oxides' lattice constants at room temperature, in r²SCAN+rVV10, PBEsol and the LDA: 12 values are off by a mean 0.2%, 0.3% and 1.2%, or with signs −0.2%, −0.3% and −1.2% (mark 0.5%). That passes.", "Undoped oxides' optical permittivity, which for the first method is PBEsol's on its structure, in r²SCAN+rVV10, PBEsol and the LDA: 7 values are off by a mean 15%, 16% and 15%, or with signs 15%, 16% and 15% (mark 10%). That misses.", "Undoped oxides' gaps, mostly optical ones, in HSE06, the dielectric-dependent hybrid, r²SCAN+rVV10, PBEsol and the LDA: 18 values are off by a mean 8%, 6%, 29%, 42% and 40%, or with signs −2.6%, 3.0%, −29%, −42% and −40% (mark 10%); 11 changes are off by 38%, 20%, 38%, 48% and 43% of their mean size (mark 50%); the sign is right in 10, 11, 10, 9 and 10 of 11 (mark 80%). That passes.", "Undoped rutile TiO₂ is much too soft here. Its permittivity in r²SCAN+rVV10 is about 270 along a and 440 along c, against a measured 90 and 167 at room temperature, and 115 and 251 at 4 K (Samara and Peercy). So it probably turns polar too readily with strain or dopants. In PBEsol even the stress-free crystal distorts, by its vibration at (½, ½, ¼), which the real one doesn't.", "A ferroelectric cell's permittivity is that of one frozen domain. So a dopant or strain that makes it more polar can lower it here, and yet raise it at room temperature, by bringing the Curie point nearer. No such permittivity has a check against measurements.", "A finer k-mesh moved a soft mode's force constant by up to 0.1 eV/Å² in rutile, anatase and SrTiO₃, which is about 3% of a permittivity of 100, and 30% of one of 1,000. Equivalent axes can differ by as much. Four cases were repeated whole on finer meshes, which moved their gaps by under 1%.", "In the first 63 repeats in Quantum ESPRESSO, with other potentials, PBEsol's 1/ε differed by a median 3%. Soft crystals differed more: KTaO₃'s permittivity was about 330 here and 2,500 there, and BaO's 109 and 75.", "A doped cell is one arrangement, and not an average over them. So the arrangement, and the cell's shape, can decide the sign of a change, and of a trend with the share.", "The learned potential slightly favours polar forms. Of the first 135 cells that were searched again from another seed, two ended lower, by 1 and 4 meV per formula unit. "], "doubts": ["Some of these results are doubtful; see the notes after them."], "static_permittivity_along_a_b_c": {"r²SCAN+rVV10": [182, 145, 295], "PBEsol": [150, 116, "over 350"], "LDA": [191, 145, 246]}, "mean_static_permittivity": {"r²SCAN+rVV10": 207, "PBEsol": "over 200", "LDA": 194}, "principal_static_permittivities": {"r²SCAN+rVV10": [141, 186, 295], "PBEsol": [101, 165, "over 350"], "LDA": [143, 193, 246]}, "optical_permittivity_along_a_b_c": {"PBEsol on the r²SCAN+rVV10 structure": [7.52, 7.4, 8.79], "PBEsol": [7.41, 7.31, 8.74], "LDA": [7.67, 7.55, 8.87]}, "along c (the most polarisable axis in PBEsol)": {"static_permittivity's_numerical_range": {"r²SCAN+rVV10": [263, 404], "PBEsol": [346, "no upper bound"], "LDA": [230, 267]}, "permittivity_between_fields_of_±1_MV_per_cm": {"r²SCAN+rVV10": 252, "PBEsol": 331, "LDA": 226}, "polarisation_gained_in_each_field_uC_per_cm2": {"r²SCAN+rVV10": [22.2, 22.2], "PBEsol": [29.25, 29.25], "LDA": [19.9, 19.9]}, "energy_stored_in_each_field_J_per_cm3": {"r²SCAN+rVV10": [10.35, 10.35], "PBEsol": [13.24, 13.24], "LDA": [9.56, 9.56]}}, "soft_mode_along_a_b_c_per_cm": {"r²SCAN+rVV10": [63, 63, 30], "PBEsol": [105, 75, 8], "LDA": [63, 63, 102]}, "its_share_of_the_ions'_permittivity": {"r²SCAN+rVV10": [0.19, 0.3, 0.12], "PBEsol": [0.16, 0.1, 0.58], "LDA": [0.14, 0.32, 0.23]}, "the_cell's_lowest_and_highest_optical_vibration_per_cm": {"PBEsol": [8, 3106]}, "gap_eV": {"r²SCAN+rVV10": 2.46, "PBEsol": 2.1, "LDA": 2.0, "HSE06": 3.54, "dielectric-dependent hybrid": 3.17}, "dielectric-dependent_hybrid's_share_of_exact_exchange": 0.127, "space_group": {"r²SCAN+rVV10": "Cm, whose arrangement is itself polar", "PBEsol": "Cm, whose arrangement is itself polar", "LDA": "Cm, whose arrangement is itself polar"}, "a_b_c_A": {"r²SCAN+rVV10": [4.656, 4.553, 2.959], "PBEsol": [4.667, 4.558, 2.948], "LDA": [4.631, 4.5, 2.927]}, "angles_deg": {"r²SCAN+rVV10": [90.0, 90.0, 89.7], "PBEsol": [90.0, 90.0, 89.8], "LDA": [90.0, 90.0, 89.7]}, "volume_per_formula_unit_A3": {"r²SCAN+rVV10": 31.37, "PBEsol": 31.36, "LDA": 30.5}, "mean_polar_shift_of_Ti_along_a_b_c_A": {"r²SCAN+rVV10": [-0.021, 0.067, 0.0], "PBEsol": [-0.032, 0.08, 0.0], "LDA": [-0.024, 0.049, 0.0]}, "polarisation_of_the_ions'_shifts_by_formal_charges_uC_per_cm2": {"r²SCAN+rVV10": 14.3, "PBEsol": 17.3, "LDA": 11.0}, "what_explains_them_in_r²SCAN+rVV10": {"by_element": {"Ti": {"mean_bond_A": 1.958, "shortest_bond_A": 1.877, "coordination": 5.9, "largest_shift_A": 0.17, "mean_PBEsol_born_charge_along_a_b_c_e": [6.24, 5.99, 7.41]}, "O": {"largest_shift_A": 0.11, "mean_PBEsol_born_charge_along_a_b_c_e": [-3.14, -3.04, -3.74]}, "N": {"largest_shift_A": 0.2, "mean_PBEsol_born_charge_along_a_b_c_e": [-3.11, -3.02, -3.54]}, "H": {"mean_bond_A": 1.029, "shortest_bond_A": 1.029, "coordination": 1.0, "largest_shift_A": 0.24, "mean_PBEsol_born_charge_along_a_b_c_e": [0.34, 0.62, 0.31]}}, "framework's_bonds": {"ideal": 48, "lost": 0, "new": 0}, "valence_edge": {"over_the_mean_potential_at_the_oxygen_cores_eV": 122.62, "elements'_shares": {"O": 0.85, "N": 0.1}}, "conduction_edge": {"over_the_mean_potential_at_the_oxygen_cores_eV": 125.08, "elements'_shares": {"Ti": 0.96}}}, "changes": {"from": "rutile TiO₂, stress-free", "1000 over the mean static permittivity": {"r²SCAN+rVV10": 1.7, "PBEsol": 1.5, "LDA": 1.1, "methods_agree_on_the_sign": "yes", "note": "In PBEsol this change is only an estimate, since a direction in this cell is too flat to resolve. With a force constant of 0.02 eV/Å² there, 1000 over that cell's permittivity is 3.6, but it could be from 0 to 5.0."}, "the permittivity between fields of ±1 MV/cm along the most polarisable axis": {"r²SCAN+rVV10": -52.0, "PBEsol": -84.0, "LDA": -46.0, "methods_agree_on_the_sign": "yes"}, "the gap, in eV": {"r²SCAN+rVV10": 0.25, "PBEsol": 0.23, "LDA": 0.16, "HSE06": 0.14, "dielectric-dependent hybrid": 0.17, "methods_agree_on_the_sign": "yes"}}, "wholly_in_r²SCAN+rVV10": {"method": "The same structure and force constants, with r²SCAN+rVV10's own optical permittivity and Born charges, from finite fields on a k-mesh of their own. In tests in PBEsol, such meshes made the optical permittivity 2 to 3% too low.", "static_permittivity_along_a_b_c": [173, 138, 279], "optical_permittivity_along_a_b_c": [6.47, 6.35, 7.59]}, "r²SCAN+rVV10_structure": {"cell_A": [[4.668, 4.565, 0.0], [4.644, -4.541, 0.0], [-4.656, -0.012, -5.919]], "fractional_positions": {"Ti": "0.3756 0.8706 0.7483; 0.1308 0.6106 0.2519; 0.8789 0.3587 0.7481; 0.2550 0.2467 0.5005; 0.6273 0.1224 0.2517; 0.9907 0.9766 0.0000; 0.7545 0.7461 0.4995; 0.5147 0.5038 0.0000", "O": "0.3866 0.1826 0.7503; 0.3673 0.5754 0.7521; 0.0527 0.7580 0.4992; 0.4435 0.7400 0.4939; 0.1115 0.3198 0.2518; 0.1309 0.9283 0.2526; 0.1962 0.4842 0.0000; 0.8597 0.0680 0.7482; 0.8784 0.6758 0.7474; 0.5535 0.2588 0.5008; 0.9496 0.2462 0.5061; 0.6363 0.4323 0.2497; 0.6916 0.9908 0.0000; 0.6152 0.8234 0.2479; 0.8049 0.5099 0.0000", "N": "0.2955 0.0321 0.0000", "H": "0.2710 0.1891 0.0000"}}, "notes_on_the_results": {"doubts": ["In r²SCAN+rVV10 and PBEsol a vibration that carries a dipole is so soft that the static permittivity along c (the most polarisable axis in PBEsol) is uncertain by more than 20%.", "In PBEsol the cell is polar, so its permittivity may be a frozen ferroelectric's, and far from that at room temperature.", "In PBEsol a vibration is so flat that the space group, and the directions of any tilts or polarisation, aren't settled."]}, "run_times": ["a search with the learned potential PET-MAD, 2 runs (25 atoms): 100 to 182 s each on 16 vCPUs (AMD EPYC).", "a search with the learned potential PET-MAD, 2 runs (25 atoms): 179 to 219 s each on 32 vCPUs (AMD EPYC).", "PBEsol relaxation in VASP, 4 runs (25 atoms): 161 to 506 s each on 16 vCPUs (AMD EPYC, Intel Xeon).", "PBEsol forces on displaced atoms in VASP, 11 runs (25 atoms): 624 to 1,264 s each on 16 vCPUs (AMD EPYC, Intel Xeon).", "r²SCAN+rVV10 relaxation in VASP, 2 runs (25 atoms): 1,010 to 1,250 s each on 16 vCPUs (AMD EPYC, Intel Xeon).", "PBEsol permittivity and Born charges by perturbation theory in VASP, 3 runs (25 atoms): 543 to 1,427 s each on 16 vCPUs (AMD EPYC, Intel Xeon).", "r²SCAN+rVV10 forces on displaced atoms in VASP, 8 runs (25 atoms): 609 to 1,043 s each on 16 vCPUs (AMD EPYC).", "r²SCAN+rVV10 relaxation under constant forces in VASP, 3 runs (25 atoms): 872 to 1,616 s each on 16 vCPUs (AMD EPYC).", "r²SCAN+rVV10 levels on a fine mesh in VASP (25 atoms): 480 s on 16 vCPUs (AMD EPYC).", "PBEsol relaxation under constant forces in VASP (25 atoms): 690 s on 16 vCPUs (AMD EPYC).", "PBEsol levels on a fine mesh in VASP, 3 runs (25 atoms): 194 to 265 s each on 16 vCPUs (AMD EPYC).", "LDA relaxation in VASP, 2 runs (25 atoms): 140 to 276 s each on 16 vCPUs (Intel Xeon).", "LDA forces on displaced atoms in VASP, 5 runs (25 atoms): 193 to 750 s each on 16 vCPUs (AMD EPYC, Intel Xeon).", "LDA permittivity and Born charges by perturbation theory in VASP (25 atoms): 1,249 s on 16 vCPUs (Intel Xeon).", "LDA relaxation under constant forces in VASP (25 atoms): 457 s on 16 vCPUs (AMD EPYC).", "LDA levels on a fine mesh in VASP (25 atoms): 289 s on 16 vCPUs (AMD EPYC).", "HSE06 single point in VASP, 2 runs (25 atoms): 510 to 755 s each on 32 vCPUs (AMD EPYC, Intel Xeon).", "dielectric-dependent hybrid single point in VASP (25 atoms): 513 s on 32 vCPUs (AMD EPYC).", "r²SCAN+rVV10 permittivity and Born charges in finite fields in VASP (25 atoms): 2,257 s on 32 vCPUs (AMD EPYC)."]}